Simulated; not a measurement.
{"formula": "Ba2Pd2Bi", "space_group": "Immm", "property": "electric field gradients and quadrupole couplings", "method": {"name": "r²SCAN+rVV10", "program": "our DFT code", "known_error": "In our tests on 74 crystals, 83 quadrupole couplings of various elements lay typically 10% from the measured ones, and within 25% four times in five, though small ones can be far off."}, "notes": ["The gradients are for atoms at rest. Vzz is the tensor's principal value of largest size. A coupling is the size of eQVzz/h, for the isotope's tabulated quadrupole moment Q (Stone, IAEA, INDC(NDS)-0833, 2021, and for Bi arXiv:2503.19488). The gradients are calculated with harder PAW data than usual, which can change the gradients at elements other than Bi by about a tenth.", "Spin–orbit coupling is left out, which can move the gradients at and beside Bi. In our tests it moved some heavy elements' by next to nothing, and Bi's in Bi₂Se₃ by over half.", "The gradient at Pd is what is left of large parts that cancel. In our repeats of gradients over 0.3 × 10²¹ V/m² that passed our other checks, our DFT code's and VASP's sizes differed by over a quarter at 3 of 36 sites of Pd and 12 of 55 of Pt."], "caution": "Some of these results are doubtful; see the notes after them.", "structure": {"cell": {"a": 4.814, "b": 6.175, "c": 9.496}, "sites": [["Ba", "4i", 0, 0, 0.2947], ["Pd", "4g", 0, 0.2765, 0], ["Bi", "2b", 0, 0.5, 0.5]], "relaxed_in": "r²SCAN+rVV10", "starting_structure": "a calculated one from the Alexandria database"}, "values": {"sites": {"Ba": {"Vzz_1e21_V_per_m2": 8.46, "asymmetry": 0.49, "isotope": "137Ba", "quadrupole_coupling_size_MHz": 48.3, "highest_NQR_line_MHz": 25.1}, "Pd": {"Vzz_1e21_V_per_m2": 12.9, "asymmetry": 0.22, "isotope": "105Pd", "quadrupole_coupling_size_MHz": 206, "highest_NQR_line_MHz": 61.3}, "Bi": {"Vzz_1e21_V_per_m2": -52.3, "asymmetry": 0.51, "Vzz_axis": "along c", "isotope": "209Bi", "quadrupole_coupling_size_MHz": 534, "highest_NQR_line_MHz": 87.1}}}, "ground_state": {"method": "r²SCAN+rVV10", "program": "our DFT code", "energy_above_hull_meV_per_atom": 78, "magnetic_order": "none"}, "notes_on_the_results": {"notes": ["By Löwdin's projections, Bi's p orbital along the axis of Vzz holds 1.33 electrons, and the two across it 1.11 each on average. These counts move charge from anions to cations, so they compare only between sites with like neighbours, and to about 0.03 electron. In our tests such counts followed large changes of a gradient, but not always those of about 10%.", "At Ba and Pd, a coarser mesh of k-points may change the gradient by up to a quarter, or by 0.04 × 10²¹ V/m² where it is small."]}, "run_times": {"this_property": ["Our DFT code, r²SCAN+rVV10 single point with electric field gradients, 2 runs (5 atoms, 800 eV cutoff): 31 s (1,536 k-points) and 43 s (3,200 k-points) on 16 vCPUs (AMD EPYC).", "Our DFT code, r²SCAN+rVV10 single point (5 atoms, 600 k-points): 39 s on 4 vCPUs (Intel Xeon).", "Together these used 22 vCPU-minutes."]}}